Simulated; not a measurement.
{"formula": "ZnGeN2", "space_group": "Pna2_1", "property": "core-level binding energy in X-ray photoemission", "of": {"line": "Zn 2p3/2"}, "method": {"name": "HSE06 without the valence electrons' spin–orbit coupling, with a core electron taken out of one atom in a supercell of 64 atoms, and the valence electrons relaxed (ΔSCF)", "program": "dft", "known_error": "In our tests without moments, this calculation in HSE06 put 15 measured lines of elements past Ti too low by 0.4 to 2.8 eV, so only differences between one element's crystals should be set against measurements."}, "notes": ["The hole leaves the supercell charged. The DFT code adds 0.42 eV for its periodic images, with the electrons' permittivity of 5.5 to 5.6 that it gives in r²SCAN.", "Counted from the valence band's top, an energy tells as much of that top as of the atom's charge, and a spectrum that is counted from the Fermi level would lie higher.", "The energies are the calculation's own, with no measured line to set their scale. In the supercell, the DFT code's search for a lower state of the electrons was off. Satellites, vibrations and surfaces are left out.", "The remaining notes are on the crystal's structure and ground state.", "The gap in r²SCAN is typically 20 to 30% too narrow, by our tests."], "values": {"binding_energy_from_the_valence_band_top_eV": 1016.88, "counted_from": "the valence band's top"}, "structure": {"cell": {"a": 5.447, "b": 6.425, "c": 5.187}, "sites": [["Zn", "4a", 0.0837, 0.1245, 0], ["Ge", "4a", 0.0766, 0.6254, 0.0009], ["N", "4a", 0.0661, 0.61, 0.3596], ["N", "4a", 0.0979, 0.1403, 0.393]], "relaxed_in": "r²SCAN", "starting_structure": "a measured one from the Crystallography Open Database"}, "ground_state": {"method": "r²SCAN", "program": "dft", "energy_above_hull_meV_per_atom": 0, "magnetic_order": "none"}, "notes_on_the_results": {"notes": ["The same calculation in plain r²SCAN gives 1022.80 eV. Part of that difference is the core's own, and alike in all of the element's crystals."]}, "run_times": {"this_property": ["HSE06 single point (16 atoms, 32 k-points): 35 s on 16 vCPUs (AMD EPYC).", "r²SCAN DFPT permittivity and Born charges with their ground state (16 atoms, 96 k-points, 800-point k-mesh for the field's response in a reduced basis): 3.5 min on 16 vCPUs (Intel Xeon).", "pydefect, image-charge correction: 1 s on 4 vCPUs (Intel Xeon).", "HSE06 ΔSCF core-level binding energy from a ground state and a spin-polarised core-hole run (64 atoms, 8 k-points): 23 min on 16 vCPUs (AMD EPYC).", "r²SCAN single point (16 atoms, 32 k-points): 4 s on 4 vCPUs (AMD EPYC).", "r²SCAN ΔSCF core-level binding energy from a ground state and a spin-polarised core-hole run (64 atoms, 8 k-points): 54 s on 16 vCPUs (AMD EPYC).", "Together these used 7.5 vCPU-hours."]}}